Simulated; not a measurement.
{"formula": "LaPdAl2", "space_group": "Cmcm", "property": "Bader charges", "method": {"name": "r²SCAN, with Bader's analysis of the density", "program": "our DFT code", "known_error": "In our tests on over 100 crystals, our DFT code's and VASP's mean charges of an element differed by 0.01 e in the median, and by about 0.3 e at most, in perchlorates, where our DFT code's match a calculation with all the electrons."}, "notes": ["Sites are numbered by element in the order of the structure's list, and are given only where an element's atoms differ by 0.05 e or more.", "A Bader charge is not an oxidation state: in a salt it's usually smaller, and in an alloy it also counts how the atoms share the space.", "Our own script averages the atoms' charges, and gives any maximum of the density on a bond between two like atoms of a non-metal or metalloid to those atoms.", "Electrons between the atoms, as in an electride, count as an atom's unless the density has a maximum there."], "caution": "The crystal's structure or ground state is in some doubt; see the notes after the results.", "structure": {"cell": {"a": 4.421, "b": 18.089, "c": 4.387}, "sites": [["La", "4c", 0, 0.1076, 0.25], ["Pd", "4c", 0, 0.3221, 0.25], ["Al", "4c", 0, 0.4607, 0.25], ["Al", "4c", 0, 0.7505, 0.25]], "relaxed_in": "r²SCAN", "starting_structure": "a calculated one from the Alexandria database"}, "values": {"mean_charges_e": {"La": 1.48, "Pd": -2.64, "Al": 0.58}, "charges_of_unlike_sites_e": {"Al1": -0.19, "Al2": 1.34}, "mean_basin_volumes_Å3": {"La": 23.5, "Pd": 31.2, "Al": 16.5}}, "ground_state": {"method": "r²SCAN", "program": "our DFT code", "energy_above_hull_meV_per_atom": 24, "magnetic_order": "none"}, "notes_on_the_results": {"notes": ["The remaining notes are on the crystal's structure and ground state.", "Another structure of this formula, one built by analogy with a form of LaPdIn₂, in space group Cmcm too but with its atoms arranged differently, lies 18 meV per atom below the crystal."]}, "run_times": {"this_property": ["Our DFT code, r²SCAN single point with Bader charges (8 atoms, 512 k-points): 27 s on 4 vCPUs (AMD EPYC)."]}}